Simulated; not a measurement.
{"formula": "CsBiGeTe3", "space_group": "P2_1/m", "property": "relaxed structure and formation energy", "method": {"name": "r²SCAN+rVV10", "program": "dft"}, "notes": ["A learned potential took the relaxation's first steps, and DFT finished it. No distortion of lower symmetry was looked for, except any that an order of spins or orbitals brings, so the crystal may be unstable against one.", "The values with spin–orbit coupling rest on a further run, with no atom moved. All the others leave it out. In our tests on four compounds of Pb, formation energies lay 0.12 eV per atom below measured enthalpies on average without the coupling, and 0.03 below with it.", "The hull is built from a list of measured and predicted phases of these elements, in the same method. Most of those were relaxed by a learned potential and then loosely by DFT, which in a few left the potential's cell as it was.", "Without spin–orbit coupling, which lowers free atoms of Tl, Pb, Bi and Po, the cohesive energy is too high.", "A label such as Te1 counts that element's sites, in the structure's order.", "Our list of phases has no other structure of this formula, so none was compared.", "Its two gaps alone don't show whether spin–orbit coupling has inverted the bands.", "Without spin–orbit coupling, the gap in r²SCAN+rVV10 of a compound of Pb, Bi or Po can be far wider than the real one, as it is in PbTe and Bi₂Te₃.", "With spin–orbit coupling a gap in r²SCAN+rVV10 is usually too narrow, unless the bands are inverted, so it needn't be nearer the real one than the gap without."], "structure": {"cell": {"a": 9.616, "b": 4.301, "c": 12.33, "beta": 113.36}, "sites": [["Cs", "2e", 0.237, 0.25, 0.2874], ["Bi", "2e", 0.6287, 0.25, 0.1573], ["Ge", "2e", 0.1144, 0.25, 0.5478], ["Te", "2e", 0.1135, 0.25, 0.7646], ["Te", "2e", 0.6245, 0.25, 0.9075], ["Te", "2e", 0.6785, 0.25, 0.4274]], "relaxed_in": "r²SCAN+rVV10", "before_relaxation": {"source": "a calculated one from the Alexandria database", "space_group": "P2_1/m", "cell": {"a": 9.85, "b": 4.37, "c": 12.53, "beta": 113.07}, "sites": [["Cs", "2e", 0.2425, 0.25, 0.2903], ["Bi", "2e", 0.6351, 0.25, 0.1554], ["Ge", "2e", 0.1131, 0.25, 0.5521], ["Te", "2e", 0.1111, 0.25, 0.7677], ["Te", "2e", 0.6107, 0.25, 0.9012], ["Te", "2e", 0.684, 0.25, 0.4233]]}}, "values": {"formation_energy_eV_per_atom": -0.508, "energy_above_hull_meV_per_atom": 21, "cohesive_energy_eV_per_atom": 2.99, "band_gap_eV": 0.88, "gap_is_direct": false, "least_direct_gap_eV": 1.11, "density_g_per_cm3": 5.66, "volume_Å3_per_atom": 39.01, "magnetic_order": "none", "formation_energy_with_spin_orbit_eV_per_atom": -0.463, "band_gap_with_spin_orbit_eV": 0.6, "least_direct_gap_with_spin_orbit_eV": 0.82, "dimensions_of_bonding": 3, "is_polar": false, "nearest_neighbours_Å": {"Ge–Te": 2.68, "Bi–Te": 3.06, "Cs–Te": 3.83}, "neighbours": {"Cs": "7 Te at 3.83 to 3.92 Å and 1 Ge at 3.83 Å", "Bi": "6 Te at 3.06 to 3.17 Å [BiTe₆ octahedron, angles 85 to 93°]", "Ge": "3 Te (1 at 2.68 and 2 at 2.86 Å) and 2 Ge at 2.97 Å [GeTe₃, with angles of 97 and 100°]", "Te1": "1 Ge at 2.68 Å, 2 Bi at 3.13 Å and 2 Cs at 3.83 Å", "Te2": "3 Bi (1 at 3.06 and 2 at 3.11 Å) and 2 Cs at 3.84 Å", "Te3": "2 Ge at 2.86 Å (97° apart), 1 Bi at 3.17 Å and 3 Cs (1 at 3.90 and 2 at 3.92 Å)"}, "lowest_mixture_of_other_formulas": [{"formula": "CsBi3Te5", "space_group": "Pnma", "share_of_atoms": 0.5, "formation_energy_eV_per_atom": -0.493, "structure_is_by_analogy": true}, {"formula": "Cs2GeTe4", "space_group": "Pnma", "share_of_atoms": 0.389, "formation_energy_eV_per_atom": -0.727, "structure_is_from": "the Materials Project"}, {"formula": "Ge", "share_of_atoms": 0.111}], "energy_above_that_mixture_meV_per_atom": 21}, "notes_on_the_results": {"notes": ["Through its 6 Te, Bi shares edges with 4 Bi and 2 Ge. Through its 3 Te, Ge shares edges with 2 Bi, and corners with 2 Ge (Ge–Te–Ge 97°). That count leaves out Cs.", "The formation energy is relative to bcc Cs, rhombohedral Bi, diamond Ge and trigonal Te.", "No moments survive from a start with parallel spins.", "The band gap is indirect, from a point near k = (0.03, 0.16, 0.47) to a point near k = (0, 0, 0.11). The least direct gap lies at Γ. Here k is in the reciprocal axes of the conventional cell."], "on_the_method": {"known_error": "On compounds with a large volume per atom in our tests, it missed measured formation enthalpies by 0.06 eV per atom and volumes by 1.7% on average. Its competing phases and elements may have used any of our builds. Put on one zero, their energies agreed within 0.13 meV per atom in nine of ten, but about one magnetic run in fifty ended in another state."}}, "run_times": {"relaxation_and_ground_state": ["The learned potential PET-MAD, first guess at the structure, which DFT may not use (12 atoms): 9 s on 4 vCPUs (AMD EPYC).", "r²SCAN+rVV10 single point, 2 runs (12 atoms): 16 s (30 k-points) and 44 s (18 k-points, spin-polarised) on 4 vCPUs (Intel Xeon).", "r²SCAN+rVV10 relaxation, 2 runs (12 atoms): 13 s (96 k-points, 2 steps) and 34 s (48 k-points, 10 steps) on 16 vCPUs (Intel Xeon).", "r²SCAN+rVV10 single point with band energies, 4 runs (12 atoms, 48 k-points): from 12 s (bands at 17 k-points) to 31 s (bands at 115 k-points) on 16 vCPUs (Intel Xeon), summing to 82 s.", "r²SCAN+rVV10+SOC single point with band energies, 2 runs (12 atoms, 30 k-points): 31 s (with a search for the band edges over many further k-points) and 36 s (bands at 14 k-points) on 16 vCPUs (Intel Xeon).", "Together these used 57 vCPU-minutes."]}}